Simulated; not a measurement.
{"formula": "Ca2YWO6", "space_group": "P2_1/c", "property": "magnetic ground state among collinear orders", "method": {"name": "r²SCAN+U (U = 3 eV on W)", "program": "dft", "known_error": "On oxides and halides with a U in our tests, it told rightly whether a magnet has a net moment or is an antiferromagnet in 158 of 184, missed measured ordered moments by 0.3 μB on average, and gave an order to 10 of 11 that really have none. Its competing phases and elements may have used one too. Put on one zero, their energies agreed within 0.13 meV per atom in nine of ten, but about one magnetic run in fifty ended in another state."}, "notes": ["The moments are spins alone, and a site's is that within a sphere whose radius is about 0.4 of its atom's shortest bond. That holds only a third to three quarters of a 4d or 5d ion's spin.", "The values with spin–orbit coupling rest on a further run, with no atom moved and the spins started along c. All the others leave it out.", "The gap in r²SCAN+U may be too narrow, but a U on Mo or W can also open a gap in a crystal that is really a metal.", "The magnetic orders were compared without spin–orbit coupling, which is strong on W, and can change which is lowest.", "A U can give moments to a compound with one d electron that really has none, as it does the metal SrVO₃, and VO₂, whose ions really pair."], "caution": "Some of these results are doubtful; see the notes after them.", "structure": {"cell": {"a": 5.567, "b": 5.792, "c": 9.861, "beta": 125.2}, "sites": [["Ca", "4e", 0.2396, 0.056, 0.7505], ["Y", "2a", 0, 0, 0], ["W", "2d", 0.5, 0, 0.5], ["O", "4e", 0.1644, 0.1759, 0.4495], ["O", "4e", 0.2572, 0.7092, 0.4363], ["O", "4e", 0.3773, 0.0488, 0.2654]], "relaxed_in": "r²SCAN+U (U = 3 eV on W)", "starting_structure": "a calculated one from the Alexandria database"}, "values": {"magnetic_order": "ferromagnetic", "kind_of_order_is_decided_in_this_method": false, "net_moment_μB_per_formula_unit": 1.0, "magnetisation_T": 0.09, "site_moments_μB": {"W": 0.44}, "with_spin_orbit": {"sizes_of_spin_moments_μB": {"W": 0.43}, "net_spin_moment_μB_per_formula_unit": 0.97}, "without_it_on_the_same_k_points": {"sizes_of_spin_moments_μB": {"W": 0.44}, "net_spin_moment_μB_per_formula_unit": 1.0}, "list_of_orders": [{"order": "spins opposed in all of the W–W pairs at 5.57 Å, none at 5.66 Å and none at 5.79 Å", "energy_meV_per_magnetic_atom": -0.3}, {"order": "parallel spins", "energy_meV_per_magnetic_atom": 0}, {"order": "spins opposed in all of the W–W pairs at 5.57 Å, all at 5.66 Å and none at 5.79 Å", "energy_meV_per_magnetic_atom": 0.6}, {"order": "spins opposed in none of the W–W pairs at 5.57 Å, half at 5.66 Å and all at 5.79 Å", "energy_meV_per_magnetic_atom": 0.6}]}, "ground_state": {"method": "r²SCAN+U", "program": "dft", "energy_above_hull_meV_per_atom": 61}, "notes_on_the_results": {"notes": ["By their coarse meshes of k-points, the list's energies can be several meV off.", "The lowest calculated mixture of competing phases rests on the fitted energy of W, with which that metal's compounds are usually off by 0.1 eV for each of its atoms, and seldom by over 0.3. Alloys and other metal-rich compounds of W are left out in r²SCAN+U, and one of them might lower the mixture.", "The magnetic order is undecided, since the lowest states are too close to rank with confidence. One of them has opposed spins and no net moment, and the values are for another.", "No state is clearly lower than this one, of those found from ten collinear starts. The list's distances and energies, per W, are from rougher runs with fewer k-points, on the structure relaxed from parallel spins. With the full k-points, and relaxed only where that promised a gain, the best other state lies 0.3 meV per W lower. That is so slight that parallel spins are shown by convention. The gap depends on the order: in r²SCAN+U and on the same k-points, another state, with opposed spins and no net moment, has a gap that is 0.35 eV wider. The list leaves out further states, from +0.7 up.", "The electrons with a U may settle in several states, and this is the lowest that a search found in this cell."]}}